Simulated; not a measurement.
{"formula": "LuNiO3", "space_group": "P2_1/c", "property": "a calculation that gave no result", "of": {"calculation": "a fit to the energies of spin orders", "settings": {"transition": "Curie"}}, "method": {"name": "a fit to the energies of spin orders, for the crystal as relaxed in r²SCAN+U (U = 2.4 eV on Ni)", "program": "The DFT code for the ground state"}, "notes": ["The remaining notes are on the crystal's structure and ground state.", "The measured crystal that matches it was made under high pressure, and may be only metastable at normal pressure.", "In our tests on oxides of divalent Mn or Ni, the gap in r²SCAN with a U was mostly too narrow, by up to 1.8 eV.", "r²SCAN+U can choose the wrong magnetic order, or give one to a crystal that really has none."], "structure": {"cell": {"a": 5.107, "b": 5.483, "c": 8.932, "beta": 124.67}, "sites": [["Lu", "4e", 0.2272, 0.0776, 0.7494], ["Ni", "2a", 0, 0, 0], ["Ni", "2d", 0.5, 0, 0.5], ["O", "4e", 0.143, 0.187, 0.4458], ["O", "4e", 0.2604, 0.7028, 0.4422], ["O", "4e", 0.3696, 0.0373, 0.2567]], "relaxed_in": "r²SCAN+U (U = 2.4 eV on Ni)", "starting_structure": "a measured one from the Crystallography Open Database"}, "ground_state": {"method": "r²SCAN+U", "program": "dft", "energy_above_hull_meV_per_atom": 0, "magnetic_order": "ferromagnetic"}, "notes_on_the_results": {"notes": ["The calculation in r²SCAN+U (U = 2.4 eV on Ni) gave no ordering temperature. The couplings were to be fitted to the energies of collinear orders. 13 runs were made, in cells of up to 40 atoms, of which 10 are left out, for moments that changed their sizes or directions. The k-meshes have 48 to 96 points. That leaves too few to fix the couplings, so there are no values. Spins that turn over or change size with their order don't follow a Heisenberg model."]}, "run_times": {"this_calculation": ["r²SCAN+U single point, 13 runs (spin-polarised): from 20 s (20 atoms, 96 k-points) to 2.4 min (40 atoms, 48 k-points) on 16 vCPUs, summing to 14 min."]}}